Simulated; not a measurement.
{"formula": "KNaV2O6", "space_group": "C2/c", "property": "refractive index and optical absorption", "method": {"name": "r²SCAN by independent particles, moved to HSE06's gap, without excitons, local fields, phonons or spin–orbit coupling", "program": "dft", "known_error": "In our tests on 54 crystals with direct gaps over 1.2 eV, it missed the refractive index measured below the gap by 3% on average, while Abbe numbers were about a quarter too high, and absorption near the edge was often only half the measured."}, "notes": ["The onsets share the error of HSE06's gap. In our tests on 35 oxides of early transition metals to which it gave over 4 eV, HSE06's gap was always wider than the measured one, mostly an edge of absorption, by 1.0 eV on average.", "The remaining notes are on the crystal's structure and ground state.", "In a chromate or an alkali metal's vanadate, the gap in r²SCAN can be too wide, as four were by 15 to 23% in our tests."], "structure": {"cell": {"a": 10.572, "b": 10.009, "c": 5.797, "beta": 104.45}, "sites": [["K", "4e", 0, 0.1962, 0.25], ["Na", "4e", 0, 0.5945, 0.25], ["V", "8f", 0.214, 0.0857, 0.7788], ["O", "8f", 0.1254, 0.4137, 0.1497], ["O", "8f", 0.153, 0.0148, 0.0161], ["O", "8f", 0.1562, 0.2367, 0.7154]], "relaxed_in": "r²SCAN", "starting_structure": "a measured one from the Crystallography Open Database"}, "values": {"refractive_index_at_long_wavelengths": 1.87, "electronic_permittivity": 3.48, "refractive_index_at_589_nm": 1.91, "refractive_index_at_589_nm_by_polarisation": {"at 8° from c": 1.83, "along b": 1.95, "nearly perpendicular to the bc plane": 1.96}, "birefringence_at_long_wavelengths": 0.128, "birefringence_at_589_nm": 0.13, "abbe_number": 25, "onset_of_direct_absorption_at_1_per_μm_eV": 4.87, "onset_above_band_gap_eV": 0.01, "onset_of_direct_absorption_at_10_per_μm_eV": 4.95, "direct_absorption_at_589_nm_per_μm": 0, "efficiency_of_an_ideal_solar_cell_0.5_μm_thick_by_direct_absorption_percent": 0.0}, "ground_state": {"method": "r²SCAN", "program": "dft", "energy_above_hull_meV_per_atom": 0, "magnetic_order": "none"}, "notes_on_the_results": {"notes": ["Every transition is moved up by 1.23 eV, which makes the least direct gap 4.87 eV, as in HSE06. That is also its band gap, to within 0.02 eV.", "The transition across r²SCAN's least direct gap, at Γ, is weak: its Kane energy 2|p|²/m is 0.22 eV, as a mean over polarisations. That is summed over the 2 transitions within about 0.03 eV of the lowest. The first transition at that point whose mean Kane energy is 1 eV or more lies 1.24 eV higher. But absorption is strong just above that gap, so the transition across the least direct gap doesn't describe the edge.", "The polarisations' onsets lie close together: their spread, from where one reaches 1 per μm to where all do, is 0.04 eV.", "Up to 12 eV, the mean ε₂, smoothed, has peaks of 4.6 at 5.9 eV, 3.9 at 8.0 eV, 5.3 at 9.3 eV and 1.2 at 11.6 eV."]}, "run_times": {"this_property": ["HSE06 single point with band energies (20 atoms, 24 k-points, bands at 6 k-points): 25 s on 16 vCPUs (AMD EPYC).", "r²SCAN single point with independent-particle optics, 2 runs (20 atoms, 60 k-points): 23 s (1 k-point for the optics, 56 empty bands) and 7.5 min (83 empty bands) on 4 vCPUs (AMD EPYC).", "Together these used 38 vCPU-minutes."]}}